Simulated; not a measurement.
{"formula": "NdBr3", "space_group": "Cmcm", "property": "Bader charges", "method": {"name": "r²SCAN+rVV10, with Bader's analysis of the density", "program": "our DFT code", "known_error": "In our tests on ten compounds of lanthanides with 4f in the core, our DFT code's charge on the lanthanide was 0.03 to 0.08 e higher than VASP's, and no other element's differed by more."}, "notes": ["A Bader charge is not an oxidation state: in a salt it's usually smaller, and in an alloy it also counts how the atoms share the space.", "Our own script averages the atoms' charges, and gives any maximum of the density on a bond between two like atoms of a non-metal or metalloid to those atoms.", "The remaining notes are on the crystal's structure and ground state.", "Nd is calculated as trivalent, with its 4f electrons held in the core, so their moment and levels are left out. Its PAW file is pslibrary's, regenerated with an added f projector that was set by agreement with VASP.", "The gap in r²SCAN+rVV10 is usually too narrow, but the 4f levels that are left out, above all Pr's and Tb's, can really lie inside a wide gap, and make the real one narrower still."], "structure": {"cell": {"a": 4.113, "b": 12.658, "c": 9.165}, "sites": [["Nd", "4c", 0, 0.2433, 0.25], ["Br", "4c", 0, 0.5801, 0.25], ["Br", "8f", 0, 0.1447, 0.5648]], "relaxed_in": "r²SCAN+rVV10", "starting_structure": "a calculated one from the Materials Project"}, "values": {"mean_charges_e": {"Nd": 2.03, "Br": -0.68}, "mean_basin_volumes_Å3": {"Nd": 18.9, "Br": 33.4}}, "ground_state": {"method": "r²SCAN+rVV10", "program": "our DFT code", "energy_above_hull_meV_per_atom": 0, "magnetic_order_without_4f_moments": "none"}, "run_times": {"this_property": ["Our DFT code, r²SCAN+rVV10 single point with Bader charges (8 atoms, 162 k-points): 19 s on 4 vCPUs (AMD EPYC)."]}}